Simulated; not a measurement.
{"formula": "BiCoO(PO4)", "space_group": "P2_1/c", "property": "band gap", "method": {"name": "HSE06, without phonons or spin–orbit coupling, but for the values that name the coupling", "program": "dft", "known_error": "In our tests on 44 magnetic insulators of 3d metals, HSE06 missed the measured gap, mostly an edge of absorption, by 0.7 eV on average, and was usually too wide."}, "notes": ["Whether the gap is direct is judged in the zone of the magnetic cell, which is twice as large as the crystal's primitive cell and folds its bands.", "Excitations within a partly filled d shell can absorb light far below this gap.", "That is with the moments along c, and is only an estimate, since a magnet's band edges may be other states in the two methods.", "The remaining notes are on the crystal's structure and ground state.", "r²SCAN+U can choose the wrong magnetic order, or give one to a crystal that really has none."], "caution": "The crystal's structure or ground state is in some doubt; see the notes after the results.", "values": {"band_gap_eV": 4.59, "gap_type": "direct", "least_direct_gap_eV": 4.59, "band_gap_with_spin_orbit_eV": 4.18, "sizes_of_the_largest_moments_within_atomic_spheres_μB": {"Co": 2.62}}, "structure": {"cell": {"a": 5.235, "b": 11.307, "c": 7.555, "beta": 113.29}, "sites": [["Bi", "4e", 0.075, 0.0992, 0.1902], ["Co", "4e", 0.4417, 0.0838, 0.817], ["P", "4e", 0.1892, 0.6513, 0.9765], ["O", "4e", 0.1287, 0.1723, 0.6114], ["O", "4e", 0.2388, 0.0222, 0.9843], ["O", "4e", 0.2706, 0.5821, 0.1666], ["O", "4e", 0.283, 0.5811, 0.8375], ["O", "4e", 0.3184, 0.7238, 0.5105]], "relaxed_in": "r²SCAN+U (U = 2.3 eV on Co)", "starting_structure": "a measured one from the Crystallography Open Database"}, "ground_state": {"method": "r²SCAN+U", "program": "dft", "energy_above_hull_meV_per_atom": 0, "band_gap_eV": 3.71, "band_gap_with_spin_orbit_eV": 3.31, "magnetic_order": "antiferromagnetic"}, "notes_on_the_results": {"notes": ["The gap with spin–orbit coupling is HSE06's, less the 0.41 eV that the coupling takes from the gap in r²SCAN+U on this structure.", "The remaining notes are on the crystal's structure and ground state.", "The ground state's band edges weren't searched for again with spin–orbit coupling, so its gap with that may be too wide."]}, "run_times": {"this_property": ["HSE06 single point with band energies (64 atoms, 6 k-points, bands at 2 k-points, spin-polarised): 2.0 min on 32 vCPUs (AMD EPYC)."]}}